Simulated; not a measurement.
{"formula": "Cs2MnF5", "space_group": "P4/mmm", "property": "altermagnetism and spin splitting", "method": {"name": "r²SCAN+U (U = 1.7 eV on Mn)", "program": "dft", "known_error": "Its classing of a given order agreed with a second analysis for all 137 antiferromagnets in our tests, so it is as sure as the calculated order and structure."}, "notes": ["The remaining notes are on the crystal's structure and ground state.", "In our tests on five chlorides and bromides, the gap in r²SCAN with a U was up to 1.5 eV too narrow. We have tested no fluoride, whose gap may be several eV too narrow.", "r²SCAN+U can choose the wrong magnetic order, or give one to a crystal that really has none."], "values": {"is_altermagnet": false, "largest_spin_moment_within_a_sphere_μB": 3.29}, "structure": {"cell": {"a": 6.382, "c": 4.268}, "sites": [["Cs", "2e", 0, 0.5, 0.5], ["Mn", "1a", 0, 0, 0], ["F", "1b", 0, 0, 0.5], ["F", "4j", 0.2068, 0.2068, 0]], "relaxed_in": "r²SCAN+U (U = 1.7 eV on Mn)", "starting_structure": "a calculated one from the Materials Project"}, "ground_state": {"method": "r²SCAN+U", "program": "dft", "energy_above_hull_meV_per_atom": 0, "magnetic_order": "antiferromagnetic"}, "notes_on_the_results": {"notes": ["In the calculated order, spins are opposed in all of the Mn–Mn pairs at 4.27 Å. The real crystal's pattern can be another.", "It isn't an altermagnet, since a translation takes one spin's atoms to the other's, which makes the two spins' bands the same at every k-point. None of the orders that were searched is one.", "The remaining notes are on the crystal's structure and ground state.", "An estimate puts this formula's other structure higher. It rests on a stored DFT result in the DFT code's r²SCAN+U+rVV10, shifted by a fit to the scale of the DFT code's r²SCAN+U. Only the shift depends on a structure that a learned potential relaxed."]}}